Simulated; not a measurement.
{"formula": "CaSeO4", "space_group": "Cmce", "property": "shifts of the vibrations at Γ with pressure", "method": {"name": "harmonic modes at Γ, from force constants by perturbation theory in r²SCAN, in cells with 2% less and more volume, with the shape and atoms relaxed", "program": "The DFT code, with our own scripts for the modes and their slopes", "known_error": "In our tests on 14 insulators without moments, half of 62 measured slopes, all under 10 cm⁻¹ per GPa, were met within 0.4, and nine in ten within 1.1."}, "notes": ["A Grüneisen parameter is −d ln ν/d ln V, and a slope is that times the frequency over the bulk modulus, both at zero pressure and 0 K.", "In our tests, two codes' Grüneisen parameters differed by up to 0.15 for lines above 170 cm⁻¹, and mostly by up to 0.4 for those from 90 to 150, and none under 90 was compared. For a line near 90 cm⁻¹ that pressure softens fast, they were −5.9 and −4.4.", "Polar modes are taken at their transverse frequencies.", "The remaining notes are on the crystal's structure and ground state.", "The gap in r²SCAN is typically 20 to 30% too narrow, by our tests."], "structure": {"cell": {"a": 7.204, "b": 14.414, "c": 6.376}, "sites": [["Ca", "8f", 0, 0.1247, 0.1204], ["Se", "8f", 0, 0.1233, 0.6165], ["O", "8f", 0, 0.0389, 0.7899], ["O", "8f", 0, 0.2184, 0.759], ["O", "16g", 0.1786, 0.1192, 0.4563]], "relaxed_in": "r²SCAN", "starting_structure": "a calculated one from the Materials Project"}, "values": {"highest_mode_slope_cm-1_per_GPa": 6.4, "highest_mode_gruneisen_parameter": 0.47, "least_gruneisen_parameter_of_modes_from_50_cm-1": -1.2, "modes": [{"frequency_cm-1": 58, "symmetry": "B1g", "allowed_in": "Raman", "gruneisen_parameter": -1.1, "slope_cm-1_per_GPa": -1.0, "kinetic_energy_and_motion": "Se 44%, O 33%, Ca 23%; shifts SeO₄ groups"}, {"frequency_cm-1": 97, "symmetry": "B3g", "allowed_in": "Raman", "gruneisen_parameter": 1.5, "slope_cm-1_per_GPa": 2.1, "kinetic_energy_and_motion": "Se 42%, O 33%, Ca 25%; shifts SeO₄ groups"}, {"frequency_cm-1": 101, "symmetry": "B2g", "allowed_in": "Raman", "gruneisen_parameter": -1.2, "slope_cm-1_per_GPa": -1.9, "kinetic_energy_and_motion": "O 77%, Se 22%; turns SeO₄ groups"}, {"frequency_cm-1": 102, "symmetry": "B3g", "allowed_in": "Raman", "gruneisen_parameter": 0.2, "slope_cm-1_per_GPa": 0.3, "kinetic_energy_and_motion": "O 54%, Se 44%; shifts SeO₄ groups"}, {"frequency_cm-1": 112, "symmetry": "Au", "allowed_in": "neither Raman nor infrared", "gruneisen_parameter": -0.9, "slope_cm-1_per_GPa": -1.5, "kinetic_energy_and_motion": "O 64%, Se 34%; shifts SeO₄ groups"}, {"frequency_cm-1": 118, "symmetry": "B2u", "allowed_in": "infrared", "gruneisen_parameter": 0.5, "slope_cm-1_per_GPa": 0.9, "kinetic_energy_and_motion": "Se 47%, O 28%, Ca 25%; shifts SeO₄ groups"}, {"frequency_cm-1": 121, "symmetry": "Ag", "allowed_in": "Raman", "gruneisen_parameter": 1.5, "slope_cm-1_per_GPa": 2.8, "kinetic_energy_and_motion": "Se 46%, O 37%, Ca 17%; shifts SeO₄ groups"}, {"frequency_cm-1": 125, "symmetry": "B1u", "allowed_in": "infrared", "gruneisen_parameter": 1.9, "slope_cm-1_per_GPa": 3.4, "kinetic_energy_and_motion": "Se 56%, O 44%; shifts SeO₄ groups"}, {"frequency_cm-1": 125, "symmetry": "B2g", "allowed_in": "Raman", "gruneisen_parameter": -0.3, "slope_cm-1_per_GPa": -0.6, "kinetic_energy_and_motion": "O 62%, Se 28%"}, {"frequency_cm-1": 125, "symmetry": "Ag", "allowed_in": "Raman", "gruneisen_parameter": 1.1, "slope_cm-1_per_GPa": 2.1, "kinetic_energy_and_motion": "Se 46%, Ca 34%, O 20%; shifts SeO₄ groups"}, {"frequency_cm-1": 126, "symmetry": "Au", "allowed_in": "neither Raman nor infrared", "gruneisen_parameter": -0.2, "slope_cm-1_per_GPa": -0.3, "kinetic_energy_and_motion": "O 77%, Se 17%; turns SeO₄ groups"}, {"frequency_cm-1": 127, "symmetry": "B3u", "allowed_in": "infrared", "gruneisen_parameter": -0.2, "slope_cm-1_per_GPa": -0.4, "kinetic_energy_and_motion": "O 97%; turns SeO₄ groups"}, {"frequency_cm-1": 150, "symmetry": "B2g", "allowed_in": "Raman", "gruneisen_parameter": 0.6, "slope_cm-1_per_GPa": 1.3, "kinetic_energy_and_motion": "O 74%, Ca 19%; turns SeO₄ groups"}, {"frequency_cm-1": 156, "symmetry": "B1g", "allowed_in": "Raman", "gruneisen_parameter": 1.1, "slope_cm-1_per_GPa": 2.6, "kinetic_energy_and_motion": "O 88%; turns SeO₄ groups"}, {"frequency_cm-1": 157, "symmetry": "Ag", "allowed_in": "Raman", "gruneisen_parameter": 2.3, "slope_cm-1_per_GPa": 5.3, "kinetic_energy_and_motion": "O 63%, Ca 24%"}, {"frequency_cm-1": 159, "symmetry": "B1u", "allowed_in": "infrared", "gruneisen_parameter": 3.5, "slope_cm-1_per_GPa": 8.3, "kinetic_energy_and_motion": "Ca 88%"}, {"frequency_cm-1": 164, "symmetry": "Au", "allowed_in": "neither Raman nor infrared", "gruneisen_parameter": 0.8, "slope_cm-1_per_GPa": 1.9, "kinetic_energy_and_motion": "O 72%, Ca 24%; turns SeO₄ groups"}, {"frequency_cm-1": 169, "symmetry": "B3g", "allowed_in": "Raman", "gruneisen_parameter": 2.8, "slope_cm-1_per_GPa": 7.1, "kinetic_energy_and_motion": "O 69%, Se 17%; turns SeO₄ groups"}, {"frequency_cm-1": 178, "symmetry": "B2u", "allowed_in": "infrared", "gruneisen_parameter": 1.22, "slope_cm-1_per_GPa": 3.2, "kinetic_energy_and_motion": "Ca 56%, O 37%"}, {"frequency_cm-1": 178, "symmetry": "B1g", "allowed_in": "Raman", "gruneisen_parameter": 1.1, "slope_cm-1_per_GPa": 2.9, "kinetic_energy_and_motion": "O 67%, Ca 29%; turns SeO₄ groups"}, {"frequency_cm-1": 185, "symmetry": "B3g", "allowed_in": "Raman", "gruneisen_parameter": 2.7, "slope_cm-1_per_GPa": 7.4, "kinetic_energy_and_motion": "Ca 93%"}, {"frequency_cm-1": 194, "symmetry": "B3u", "allowed_in": "infrared", "gruneisen_parameter": 1.35, "slope_cm-1_per_GPa": 3.9, "kinetic_energy_and_motion": "Ca 51%, O 43%"}, {"frequency_cm-1": 203, "symmetry": "B1u", "allowed_in": "infrared", "gruneisen_parameter": 2.34, "slope_cm-1_per_GPa": 7.0, "kinetic_energy_and_motion": "O 85%; turns SeO₄ groups"}, {"frequency_cm-1": 204, "symmetry": "B2u", "allowed_in": "infrared", "gruneisen_parameter": 4.02, "slope_cm-1_per_GPa": 12.1, "kinetic_energy_and_motion": "Ca 51%, O 39%"}, {"frequency_cm-1": 229, "symmetry": "Ag", "allowed_in": "Raman", "gruneisen_parameter": 3.07, "slope_cm-1_per_GPa": 10.4, "kinetic_energy_and_motion": "O 49%, Ca 47%"}, {"frequency_cm-1": 237, "symmetry": "B2g", "allowed_in": "Raman", "gruneisen_parameter": 2.73, "slope_cm-1_per_GPa": 9.6, "kinetic_energy_and_motion": "Ca 64%, O 30%"}, {"frequency_cm-1": 240, "symmetry": "Au", "allowed_in": "neither Raman nor infrared", "gruneisen_parameter": 2.69, "slope_cm-1_per_GPa": 9.5, "kinetic_energy_and_motion": "Ca 62%, O 31%"}, {"frequency_cm-1": 240, "symmetry": "Ag", "allowed_in": "Raman", "gruneisen_parameter": 1.53, "slope_cm-1_per_GPa": 5.4, "kinetic_energy_and_motion": "Ca 72%, O 16%"}, {"frequency_cm-1": 245, "symmetry": "B1g", "allowed_in": "Raman", "gruneisen_parameter": 2.29, "slope_cm-1_per_GPa": 8.3, "kinetic_energy_and_motion": "O 54%, Ca 36%"}, {"frequency_cm-1": 247, "symmetry": "B1u", "allowed_in": "infrared", "gruneisen_parameter": 1.41, "slope_cm-1_per_GPa": 5.1, "kinetic_energy_and_motion": "Ca 72%, O 22%"}, {"frequency_cm-1": 252, "symmetry": "B3u", "allowed_in": "infrared", "gruneisen_parameter": 2.15, "slope_cm-1_per_GPa": 8.0, "kinetic_energy_and_motion": "O 70%, Ca 25%; turns SeO₄ groups"}, {"frequency_cm-1": 254, "symmetry": "B3g", "allowed_in": "Raman", "gruneisen_parameter": 1.49, "slope_cm-1_per_GPa": 5.6, "kinetic_energy_and_motion": "Ca 61%, O 30%"}, {"frequency_cm-1": 270, "symmetry": "B2u", "allowed_in": "infrared", "gruneisen_parameter": 1.64, "slope_cm-1_per_GPa": 6.5, "kinetic_energy_and_motion": "O 52%, Ca 42%"}, {"frequency_cm-1": 270, "symmetry": "B1g", "allowed_in": "Raman", "gruneisen_parameter": -0.21, "slope_cm-1_per_GPa": -0.8, "kinetic_energy_and_motion": "O 99%; bends SeO₄ groups"}, {"frequency_cm-1": 291, "symmetry": "B3u", "allowed_in": "infrared", "gruneisen_parameter": 0.07, "slope_cm-1_per_GPa": 0.3, "kinetic_energy_and_motion": "O 99%; bends SeO₄ groups"}, {"frequency_cm-1": 312, "symmetry": "B2g", "allowed_in": "Raman", "gruneisen_parameter": 0.24, "slope_cm-1_per_GPa": 1.1, "kinetic_energy_and_motion": "O 99%; bends SeO₄ groups"}, {"frequency_cm-1": 314, "symmetry": "Au", "allowed_in": "neither Raman nor infrared", "gruneisen_parameter": 0.22, "slope_cm-1_per_GPa": 1.0, "kinetic_energy_and_motion": "O 99%; bends SeO₄ groups"}, {"frequency_cm-1": 356, "symmetry": "B3u", "allowed_in": "infrared", "gruneisen_parameter": -0.17, "slope_cm-1_per_GPa": -0.9, "kinetic_energy_and_motion": "O 75%, Se 25%; bends SeO₄ groups"}, {"frequency_cm-1": 360, "symmetry": "B1g", "allowed_in": "Raman", "gruneisen_parameter": -0.13, "slope_cm-1_per_GPa": -0.7, "kinetic_energy_and_motion": "O 78%, Se 22%; bends SeO₄ groups"}, {"frequency_cm-1": 372, "symmetry": "B2u", "allowed_in": "infrared", "gruneisen_parameter": -0.03, "slope_cm-1_per_GPa": -0.1, "kinetic_energy_and_motion": "O 75%, Se 24%; bends SeO₄ groups"}, {"frequency_cm-1": 375, "symmetry": "B1u", "allowed_in": "infrared", "gruneisen_parameter": 0.07, "slope_cm-1_per_GPa": 0.4, "kinetic_energy_and_motion": "O 80%, Se 18%; bends SeO₄ groups"}, {"frequency_cm-1": 380, "symmetry": "Ag", "allowed_in": "Raman", "gruneisen_parameter": 0.43, "slope_cm-1_per_GPa": 2.4, "kinetic_energy_and_motion": "O 99%; bends SeO₄ groups"}, {"frequency_cm-1": 409, "symmetry": "B2u", "allowed_in": "infrared", "gruneisen_parameter": 0.48, "slope_cm-1_per_GPa": 2.9, "kinetic_energy_and_motion": "O 100%; bends SeO₄ groups"}, {"frequency_cm-1": 411, "symmetry": "B3g", "allowed_in": "Raman", "gruneisen_parameter": 0.21, "slope_cm-1_per_GPa": 1.3, "kinetic_energy_and_motion": "O 84%; bends SeO₄ groups"}, {"frequency_cm-1": 415, "symmetry": "B3g", "allowed_in": "Raman", "gruneisen_parameter": 0.52, "slope_cm-1_per_GPa": 3.2, "kinetic_energy_and_motion": "O 93%; bends SeO₄ groups"}, {"frequency_cm-1": 421, "symmetry": "Ag", "allowed_in": "Raman", "gruneisen_parameter": 0.19, "slope_cm-1_per_GPa": 1.2, "kinetic_energy_and_motion": "O 80%, Se 16%; bends SeO₄ groups"}, {"frequency_cm-1": 422, "symmetry": "Au", "allowed_in": "neither Raman nor infrared", "gruneisen_parameter": 0.29, "slope_cm-1_per_GPa": 1.8, "kinetic_energy_and_motion": "O 78%, Se 17%; bends SeO₄ groups"}, {"frequency_cm-1": 423, "symmetry": "B2g", "allowed_in": "Raman", "gruneisen_parameter": 0.27, "slope_cm-1_per_GPa": 1.7, "kinetic_energy_and_motion": "O 78%, Se 17%; bends SeO₄ groups"}, {"frequency_cm-1": 427, "symmetry": "B1u", "allowed_in": "infrared", "gruneisen_parameter": 0.49, "slope_cm-1_per_GPa": 3.1, "kinetic_energy_and_motion": "O 98%; bends SeO₄ groups"}, {"frequency_cm-1": 457, "symmetry": "B1u", "allowed_in": "infrared", "gruneisen_parameter": 0.39, "slope_cm-1_per_GPa": 2.7, "kinetic_energy_and_motion": "O 69%, Se 28%; bends SeO₄ groups"}, {"frequency_cm-1": 479, "symmetry": "B3g", "allowed_in": "Raman", "gruneisen_parameter": 0.46, "slope_cm-1_per_GPa": 3.3, "kinetic_energy_and_motion": "O 76%, Se 21%; bends SeO₄ groups"}, {"frequency_cm-1": 480, "symmetry": "Ag", "allowed_in": "Raman", "gruneisen_parameter": 0.38, "slope_cm-1_per_GPa": 2.7, "kinetic_energy_and_motion": "O 77%, Se 23%; bends SeO₄ groups"}, {"frequency_cm-1": 483, "symmetry": "B2u", "allowed_in": "infrared", "gruneisen_parameter": 0.37, "slope_cm-1_per_GPa": 2.6, "kinetic_energy_and_motion": "O 75%, Se 23%; bends SeO₄ groups"}, {"frequency_cm-1": 855, "symmetry": "B1g", "allowed_in": "Raman", "gruneisen_parameter": 0.55, "slope_cm-1_per_GPa": 6.9, "kinetic_energy_and_motion": "O 80%, Se 20%; stretches Se–O antisymmetrically"}, {"frequency_cm-1": 856, "symmetry": "B3u", "allowed_in": "infrared", "gruneisen_parameter": 0.54, "slope_cm-1_per_GPa": 6.8, "kinetic_energy_and_motion": "O 80%, Se 20%; stretches Se–O antisymmetrically"}, {"frequency_cm-1": 861, "symmetry": "B2u", "allowed_in": "infrared", "gruneisen_parameter": 0.49, "slope_cm-1_per_GPa": 6.3, "kinetic_energy_and_motion": "O 80%, Se 20%; stretches Se–O antisymmetrically"}, {"frequency_cm-1": 863, "symmetry": "B1u", "allowed_in": "infrared", "gruneisen_parameter": 0.31, "slope_cm-1_per_GPa": 3.9, "kinetic_energy_and_motion": "O 94%; stretches Se–O"}, {"frequency_cm-1": 866, "symmetry": "B3g", "allowed_in": "Raman", "gruneisen_parameter": 0.58, "slope_cm-1_per_GPa": 7.4, "kinetic_energy_and_motion": "O 97%; stretches Se–O"}, {"frequency_cm-1": 868, "symmetry": "Ag", "allowed_in": "Raman", "gruneisen_parameter": 0.42, "slope_cm-1_per_GPa": 5.4, "kinetic_energy_and_motion": "O 96%; stretches Se–O"}, {"frequency_cm-1": 868, "symmetry": "B2u", "allowed_in": "infrared", "gruneisen_parameter": 0.41, "slope_cm-1_per_GPa": 5.3, "kinetic_energy_and_motion": "O 99%; stretches Se–O symmetrically"}, {"frequency_cm-1": 870, "symmetry": "B1u", "allowed_in": "infrared", "gruneisen_parameter": 0.62, "slope_cm-1_per_GPa": 7.9, "kinetic_energy_and_motion": "O 82%, Se 17%; stretches Se–O antisymmetrically"}, {"frequency_cm-1": 874, "symmetry": "B3g", "allowed_in": "Raman", "gruneisen_parameter": 0.28, "slope_cm-1_per_GPa": 3.6, "kinetic_energy_and_motion": "O 82%, Se 18%; stretches Se–O antisymmetrically"}, {"frequency_cm-1": 884, "symmetry": "B2g", "allowed_in": "Raman", "gruneisen_parameter": 0.51, "slope_cm-1_per_GPa": 6.7, "kinetic_energy_and_motion": "O 80%, Se 20%; stretches Se–O antisymmetrically"}, {"frequency_cm-1": 886, "symmetry": "Au", "allowed_in": "neither Raman nor infrared", "gruneisen_parameter": 0.5, "slope_cm-1_per_GPa": 6.5, "kinetic_energy_and_motion": "O 79%, Se 20%; stretches Se–O antisymmetrically"}, {"frequency_cm-1": 887, "symmetry": "Ag", "allowed_in": "Raman", "gruneisen_parameter": 0.53, "slope_cm-1_per_GPa": 7.0, "kinetic_energy_and_motion": "O 79%, Se 20%; stretches Se–O antisymmetrically"}, {"frequency_cm-1": 892, "symmetry": "Ag", "allowed_in": "Raman", "gruneisen_parameter": 0.42, "slope_cm-1_per_GPa": 5.5, "kinetic_energy_and_motion": "O 83%, Se 17%; stretches Se–O antisymmetrically"}, {"frequency_cm-1": 898, "symmetry": "B1u", "allowed_in": "infrared", "gruneisen_parameter": 0.45, "slope_cm-1_per_GPa": 6.0, "kinetic_energy_and_motion": "O 81%, Se 19%; stretches Se–O antisymmetrically"}, {"frequency_cm-1": 908, "symmetry": "B3g", "allowed_in": "Raman", "gruneisen_parameter": 0.56, "slope_cm-1_per_GPa": 7.5, "kinetic_energy_and_motion": "O 79%, Se 20%; stretches Se–O antisymmetrically"}, {"frequency_cm-1": 920, "symmetry": "B2u", "allowed_in": "infrared", "gruneisen_parameter": 0.47, "slope_cm-1_per_GPa": 6.4, "kinetic_energy_and_motion": "O 80%, Se 20%; stretches Se–O antisymmetrically"}], "bulk_modulus_GPa": 68, "percent_change_of_axes_for_1_percent_of_volume": {"a": 0.33, "b": 0.4, "c": 0.27}}, "ground_state": {"method": "r²SCAN", "program": "dft", "energy_above_hull_meV_per_atom": 0, "magnetic_order": "none"}, "notes_on_the_results": {"notes": ["A separate calculation of its harmonic spectrum, by frozen waves, found no imaginary mode at its own wavevectors."]}, "run_times": {"this_property": ["r²SCAN relaxation in a fixed cell, 6 runs (24 atoms, 120 k-points): from 10 s (2 steps) to 23 s (5 steps) on 16 vCPUs (AMD EPYC), summing to 99 s.", "r²SCAN DFPT Γ-point phonons with their ground state, 3 runs (24 atoms, 36 k-points): 34 to 42 s each on 16 vCPUs (AMD EPYC), summing to 1.9 min.", "Together these used 56 vCPU-minutes."]}}